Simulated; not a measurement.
{"formula": "Cs2PbBr6", "space_group": "Fm-3m", "property": "effective masses", "method": {"name": "r²SCAN+rVV10 without spin–orbit coupling or phonons, as the bare bands' conductivity masses, averaged over each edge's carriers at 300 K", "program": "The DFT code and BoltzTraP2 26.3.1"}, "notes": ["The distance to the next band is the least at one k-point, among the states within 0.1 eV of the edge.", "Spin–orbit coupling on its heavy atoms can change the masses markedly.", "Spin–orbit coupling splits a degenerate valence top, and in our tests on nine cubic crystals made the holes' density-of-states mass 1.8 times lighter."], "caution": "Some of these results are doubtful; see the notes after them.", "structure": {"cell": {"a": 10.86}, "sites": [["Cs", "8c", 0.25, 0.25, 0.25], ["Pb", "4a", 0, 0, 0], ["Br", "24e", 0.2499, 0, 0]], "relaxed_in": "r²SCAN+rVV10", "starting_structure": "a calculated one from the Materials Project"}, "values": {"electron_mass_mₑ": 0.27, "electron_density_of_states_mass_mₑ": 0.25, "effective_density_of_conduction_states_at_300_K_per_cm3": 3.2e+18, "conduction_bottom_at": "Γ", "distance_to_the_next_conduction_band_eV": "over 5", "hole_mass_mₑ": 1.7, "hole_density_of_states_mass_mₑ": 6.4, "effective_density_of_valence_states_at_300_K_per_cm3": 4.1e+20, "valence_top_at": "Γ", "distance_to_the_next_valence_band_eV": 0.0}, "ground_state": {"method": "r²SCAN+rVV10", "program": "dft", "energy_above_hull_meV_per_atom": 2, "magnetic_order": "none"}, "notes_on_the_results": {"notes": ["Electrons, whose edge lies at Γ: 0.27 mₑ in all directions. Their density-of-states mass, with all bands and valleys, is 0.25 mₑ. At the edge's own wavevector, the next band lies 5.21 eV higher. Among the states within 0.1 eV of the edge, that vertical distance falls to about 5.10 eV.", "Three bands meet at the valence top, to within 5 meV.", "The gap of these bands, 0.47 eV, is well under HSE06's with spin–orbit coupling, 1.04, so a light band's mass is probably too light.", "The remaining notes are on the crystal's structure and ground state.", "In r²SCAN+rVV10, a gap as narrow as this crystal's is often half the real one, or less."], "on_the_method": {"known_error": "These bands' gap is far from HSE06's, which our tests don't cover, and a light band's mass can then be off by a factor of two or more."}}, "run_times": {"this_property": ["r²SCAN+rVV10 single point with band energies, 2 runs (9 atoms, 4×4×4 k-mesh): 11 s (bands at 17 k-points) and 13 s (bands at 16 k-points) on 4 vCPUs (Intel Xeon).", "r²SCAN+rVV10 single point with band energies, 4 runs (9 atoms, 4×4×4 k-mesh): from 8 s (bands at 84 k-points) to 14 s (bands at 320 k-points) on 16 vCPUs, summing to 40 s.", "BoltzTraP2, band interpolation and Boltzmann transport (9 atoms, 9 bands, 278 irreducible k-points): 8 s on 4 vCPUs (AMD EPYC).", "Together these used 13 vCPU-minutes."]}}